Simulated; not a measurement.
{"material": "amorphous Zn₀.₆Ba₀.₄O₁ on GaN", "family": "amorphous insulators on GaN and silicon carbide", "design": {"channel": "GaN", "host": "Zn", "guest": "Ba", "share": 0.4, "nitrogen": 0}, "what": "one periodic stack of amorphous Zn₀.₆Ba₀.₄O₁ and GaN(0001), with two interfaces", "formula": "Ba24Ga120Zn36H18N120O69", "method": "Quenched from the melt with the learned potential PET-MAD, and partly relaxed in r²SCAN with the channel's inner planes held. The barriers use this stack's line-up, HSE06 edges for the channel, and dielectric-dependent PBE0 edges for the vibrating glass. The channel is two mirrored halves, whose backs are capped with hydrogen and face each other across a gap.", "check_against_measurements": {"summary": "Barriers for holes were compared with 18 photoemission values from three groups, mostly of simple oxides on GaN. A change of insulator within one group's values was 0.63 eV off, against 1.03 eV for predicting no change, but among the metal oxides alone it was hardly better than predicting no change. Barriers for electrons failed the same check (1.6 eV off, no better than no change), and oxynitrides, the interface's own dipole and the other properties are unchecked.", "properties": {"barrier for holes": {"bar": "missed, with an error in a change of 0.63 eV, where 0.5 was allowed and predicting no change gives 1.03", "least_change_taken_as_resolved": "0.65 eV"}}, "failed": {"barrier for electrons": "an error in a change of 1.63 eV, against a bar of 0.50 and 1.60 for predicting no change"}}, "known_limit": "Against 12 measured cases on GaN and SiC, ten of this method's conduction edges were within about 0.8 eV, as often high as low. MgO's was about 3 eV too low, and that of an oxide of Al and Ti 1.5 eV too high. So a change in the barrier for electrons between insulators was no better than predicting none.", "caveats": ["By our own rule, a cell is partly crystallised if its cations' strongest Bragg peak is over half a perfect crystal's. Glassy ones have 0.15 to 0.4 of it, and some lie between.", "The hybrid's gaps of these glasses can miss those of real films by about 2 eV either way. Silica's is 9.9 eV against a measured 8.9 (Afanas'ev and Stesmans, 2000), and MgO's barriers on GaN are 2.3 eV for holes and 0.1 for electrons, against a measured 1.2 and 2.8 (Supardan and colleagues, 2019)."], "against_photoemission": "This very pair wasn't compared. In the check's ZnO on GaN, the barrier for holes is 0.71 eV below one group's measured value. This design may miss by another amount.", "quench_ps": 13.8, "partly_crystallised": false, "strongest_bragg_peak_of_the_cations": 0.129, "barriers_ev": {"electrons": 0.71, "holes": 0.132}, "r2scan_gap_at_one_k_point_ev": 1.703, "largest_force_left_ev_angstrom": 0.225, "structure_from_learned_potential": {"lattice_angstrom": [[9.567, 5.524, 0.0], [-9.567, 5.524, 0.0], [0.0, 0.0, 52.331]], "sites_fractional": [["Ga", 0.0002, 0.4986, 0.5274], ["Ga", 0.1655, 0.8289, 0.5384], ["Ga", 0.0053, 0.0028, 0.5406], ["Ga", 0.1692, 0.3406, 0.5372], ["Ga", 0.3333, 0.6639, 0.5278], ["Ga", 0.3349, 0.1735, 0.5389], ["Ga", 0.5037, 0.5041, 0.5364], ["Ga", 0.6713, 0.8363, 0.5292], ["Ga", 0.4944, 0.9907, 0.5393], ["Ga", 0.6661, 0.333, 0.5387], ["Ga", 0.8381, 0.6735, 0.5383], ["Ga", 0.8335, 0.1711, 0.538], ["N", 0.1685, 0.6665, 0.5218], ["N", 0.3324, 0.0006, 0.5262], ["N", 0.1665, 0.1709, 0.5253], ["N", 0.3382, 0.5004, 0.5222], ["N", 0.5012, 0.832, 0.5225], ["N", 0.5032, 0.3372, 0.5246], ["N", 0.6707, 0.6688, 0.5234], ["N", 0.8377, 0.0048, 0.525], ["N", 0.6612, 0.1628, 0.5255], ["N", 0.8338, 0.5026, 0.5243], ["N", 0.0031, 0.8365, 0.525], ["N", 0.0008, 0.3322, 0.5227], ["Ga", 0.1667, 0.669, 0.4843], ["Ga", 0.3333, 0.0009, 0.4881], ["Ga", 0.1668, 0.1662, 0.4879], ["Ga", 0.3337, 0.4971, 0.4853], ["Ga", 0.5011, 0.836, 0.4847], ["Ga", 0.4998, 0.3324, 0.4873], ["Ga", 0.6671, 0.6649, 0.4859], ["Ga", 0.8376, 0.0035, 0.4867], ["Ga", 0.6657, 0.1663, 0.4879], ["Ga", 0.8298, 0.5, 0.4862], ["Ga", 0.0004, 0.8345, 0.4878], ["Ga", 0.0004, 0.3305, 0.4856], ["N", 0.0, 0.5, 0.4743], ["N", 0.1667, 0.8333, 0.4743], ["N", 0.0, 0.0, 0.4743], ["N", 0.1667, 0.3333, 0.4743], ["N", 0.3333, 0.6667, 0.4743], ["N", 0.3333, 0.1667, 0.4743], ["N", 0.5, 0.5, 0.4743], ["N", 0.6667, 0.8333, 0.4743], ["N", 0.5, 0.0, 0.4743], ["N", 0.6667, 0.3333, 0.4743], ["N", 0.8333, 0.6667, 0.4743], ["N", 0.8333, 0.1667, 0.4743], ["Ga", 0.0, 0.5, 0.4369], ["Ga", 0.1667, 0.8333, 0.4369], ["Ga", 0.0, 0.0, 0.4369], ["Ga", 0.1667, 0.3333, 0.4369], ["Ga", 0.3333, 0.6667, 0.4369], ["Ga", 0.3333, 0.1667, 0.4369], ["Ga", 0.5, 0.5, 0.4369], ["Ga", 0.6667, 0.8333, 0.4369], ["Ga", 0.5, 0.0, 0.4369], ["Ga", 0.6667, 0.3333, 0.4369], ["Ga", 0.8333, 0.6667, 0.4369], ["Ga", 0.8333, 0.1667, 0.4369], ["N", 0.1667, 0.6667, 0.4247], ["N", 0.3333, 1.0, 0.4247], ["N", 0.1667, 0.1667, 0.4247], ["N", 0.3333, 0.5, 0.4247], ["N", 0.5, 0.8333, 0.4247], ["N", 0.5, 0.3333, 0.4247], ["N", 0.6667, 0.6667, 0.4247], ["N", 0.8333, 1.0, 0.4247], ["N", 0.6667, 0.1667, 0.4247], ["N", 0.8333, 0.5, 0.4247], ["N", 0.0, 0.8333, 0.4247], ["N", 1.0, 0.3333, 0.4247], ["Ga", 0.1667, 0.6667, 0.3873], ["Ga", 0.3333, 1.0, 0.3873], ["Ga", 0.1667, 0.1667, 0.3873], ["Ga", 0.3333, 0.5, 0.3873], ["Ga", 0.5, 0.8333, 0.3873], ["Ga", 0.5, 0.3333, 0.3873], ["Ga", 0.6667, 0.6667, 0.3873], ["Ga", 0.8333, 1.0, 0.3873], ["Ga", 0.6667, 0.1667, 0.3873], ["Ga", 0.8333, 0.5, 0.3873], ["Ga", 0.0, 0.8333, 0.3873], ["Ga", 1.0, 0.3333, 0.3873], ["N", 0.0, 0.5, 0.375], ["N", 0.1667, 0.8333, 0.375], ["N", 0.0, 0.0, 0.375], ["N", 0.1667, 0.3333, 0.375], ["N", 0.3333, 0.6667, 0.375], ["N", 0.3333, 0.1667, 0.375], ["N", 0.5, 0.5, 0.375], ["N", 0.6667, 0.8333, 0.375], ["N", 0.5, 0.0, 0.375], ["N", 0.6667, 0.3333, 0.375], ["N", 0.8333, 0.6667, 0.375], ["N", 0.8333, 0.1667, 0.375], ["Ga", 0.0, 0.5, 0.3376], ["Ga", 0.1667, 0.8333, 0.3376], ["Ga", 0.0, 0.0, 0.3376], ["Ga", 0.1667, 0.3333, 0.3376], ["Ga", 0.3333, 0.6667, 0.3376], ["Ga", 0.3333, 0.1667, 0.3376], ["Ga", 0.5, 0.5, 0.3376], ["Ga", 0.6667, 0.8333, 0.3376], ["Ga", 0.5, 0.0, 0.3376], ["Ga", 0.6667, 0.3333, 0.3376], ["Ga", 0.8333, 0.6667, 0.3376], ["Ga", 0.8333, 0.1667, 0.3376], ["N", 0.1667, 0.6667, 0.3254], ["N", 0.3333, 1.0, 0.3254], ["N", 0.1667, 0.1667, 0.3254], ["N", 0.3333, 0.5, 0.3254], ["N", 0.5, 0.8333, 0.3254], ["N", 0.5, 0.3333, 0.3254], ["N", 0.6667, 0.6667, 0.3254], ["N", 0.8333, 1.0, 0.3254], ["N", 0.6667, 0.1667, 0.3254], ["N", 0.8333, 0.5, 0.3254], ["N", 0.0, 0.8333, 0.3254], ["N", 1.0, 0.3333, 0.3254], ["H", 0.3333, 1.0, 0.3059], ["H", 0.1667, 0.1667, 0.3059], ["H", 0.3333, 0.5, 0.3059], ["H", 0.5, 0.8333, 0.3059], ["H", 0.6667, 0.6667, 0.3059], ["H", 0.6667, 0.1667, 0.3059], ["H", 0.8333, 0.5, 0.3059], ["H", 0.0, 0.8333, 0.3059], ["H", 1.0, 0.3333, 0.3059], ["Ga", 0.0015, 0.5001, 0.9982], ["Ga", 0.1697, 0.8403, 0.9981], ["Ga", 0.0056, 0.019, 1.0], ["Ga", 0.1504, 0.3101, 1.0], ["Ga", 0.3269, 0.6607, 0.9982], ["Ga", 0.3369, 0.1667, 0.0001], ["Ga", 0.494, 0.4969, 0.0004], ["Ga", 0.6618, 0.8274, 0.9996], ["Ga", 0.4995, 0.9957, 0.9996], ["Ga", 0.6689, 0.3349, 0.9995], ["Ga", 0.836, 0.6709, 0.9996], ["Ga", 0.8354, 0.1672, 0.0089], ["N", 0.1645, 0.6698, 0.0109], ["N", 0.3367, 0.0004, 0.012], ["N", 0.1758, 0.1655, 0.0146], ["N", 0.32, 0.4892, 0.0107], ["N", 0.4956, 0.8268, 0.0118], ["N", 0.5022, 0.3335, 0.0125], ["N", 0.6651, 0.6642, 0.0122], ["N", 0.8285, 0.995, 0.0129], ["N", 0.6657, 0.1652, 0.0124], ["N", 0.8366, 0.5024, 0.0115], ["N", 0.0023, 0.8437, 0.0106], ["N", 0.0008, 0.3356, 0.0136], ["Ga", 0.1668, 0.6677, 0.0486], ["Ga", 0.3331, 0.9999, 0.0493], ["Ga", 0.1684, 0.1668, 0.0507], ["Ga", 0.3316, 0.4988, 0.0488], ["Ga", 0.4991, 0.8321, 0.0492], ["Ga", 0.4998, 0.3333, 0.0495], ["Ga", 0.6666, 0.666, 0.0494], ["Ga", 0.8326, 0.9963, 0.0507], ["Ga", 0.6637, 0.1665, 0.0504], ["Ga", 0.8341, 0.5005, 0.049], ["Ga", 0.0011, 0.8349, 0.0487], ["Ga", 0.0032, 0.3369, 0.0509], ["N", 0.0, 0.5, 0.0619], ["N", 0.1667, 0.8333, 0.0619], ["N", 0.0, 0.0, 0.0619], ["N", 0.1667, 0.3333, 0.0619], ["N", 0.3333, 0.6667, 0.0619], ["N", 0.3333, 0.1667, 0.0619], ["N", 0.5, 0.5, 0.0619], ["N", 0.6667, 0.8333, 0.0619], ["N", 0.5, 0.0, 0.0619], ["N", 0.6667, 0.3333, 0.0619], ["N", 0.8333, 0.6667, 0.0619], ["N", 0.8333, 0.1667, 0.0619], ["Ga", 0.0, 0.5, 0.0993], ["Ga", 0.1667, 0.8333, 0.0993], ["Ga", 0.0, 0.0, 0.0993], ["Ga", 0.1667, 0.3333, 0.0993], ["Ga", 0.3333, 0.6667, 0.0993], ["Ga", 0.3333, 0.1667, 0.0993], ["Ga", 0.5, 0.5, 0.0993], ["Ga", 0.6667, 0.8333, 0.0993], ["Ga", 0.5, 0.0, 0.0993], ["Ga", 0.6667, 0.3333, 0.0993], ["Ga", 0.8333, 0.6667, 0.0993], ["Ga", 0.8333, 0.1667, 0.0993], ["N", 0.1667, 0.6667, 0.1115], ["N", 0.3333, 1.0, 0.1115], ["N", 0.1667, 0.1667, 0.1115], ["N", 0.3333, 0.5, 0.1115], ["N", 0.5, 0.8333, 0.1115], ["N", 0.5, 0.3333, 0.1115], ["N", 0.6667, 0.6667, 0.1115], ["N", 0.8333, 1.0, 0.1115], ["N", 0.6667, 0.1667, 0.1115], ["N", 0.8333, 0.5, 0.1115], ["N", 0.0, 0.8333, 0.1115], ["N", 1.0, 0.3333, 0.1115], ["Ga", 0.1667, 0.6667, 0.1489], ["Ga", 0.3333, 1.0, 0.1489], ["Ga", 0.1667, 0.1667, 0.1489], ["Ga", 0.3333, 0.5, 0.1489], ["Ga", 0.5, 0.8333, 0.1489], ["Ga", 0.5, 0.3333, 0.1489], ["Ga", 0.6667, 0.6667, 0.1489], ["Ga", 0.8333, 1.0, 0.1489], ["Ga", 0.6667, 0.1667, 0.1489], ["Ga", 0.8333, 0.5, 0.1489], ["Ga", 0.0, 0.8333, 0.1489], ["Ga", 1.0, 0.3333, 0.1489], ["N", 0.0, 0.5, 0.1611], ["N", 0.1667, 0.8333, 0.1611], ["N", 0.0, 0.0, 0.1611], ["N", 0.1667, 0.3333, 0.1611], ["N", 0.3333, 0.6667, 0.1611], ["N", 0.3333, 0.1667, 0.1611], ["N", 0.5, 0.5, 0.1611], ["N", 0.6667, 0.8333, 0.1611], ["N", 0.5, 0.0, 0.1611], ["N", 0.6667, 0.3333, 0.1611], ["N", 0.8333, 0.6667, 0.1611], ["N", 0.8333, 0.1667, 0.1611], ["Ga", 0.0, 0.5, 0.1985], ["Ga", 0.1667, 0.8333, 0.1985], ["Ga", 0.0, 0.0, 0.1985], ["Ga", 0.1667, 0.3333, 0.1985], ["Ga", 0.3333, 0.6667, 0.1985], ["Ga", 0.3333, 0.1667, 0.1985], ["Ga", 0.5, 0.5, 0.1985], ["Ga", 0.6667, 0.8333, 0.1985], ["Ga", 0.5, 0.0, 0.1985], ["Ga", 0.6667, 0.3333, 0.1985], ["Ga", 0.8333, 0.6667, 0.1985], ["Ga", 0.8333, 0.1667, 0.1985], ["N", 0.1667, 0.6667, 0.2108], ["N", 0.3333, 1.0, 0.2108], ["N", 0.1667, 0.1667, 0.2108], ["N", 0.3333, 0.5, 0.2108], ["N", 0.5, 0.8333, 0.2108], ["N", 0.5, 0.3333, 0.2108], ["N", 0.6667, 0.6667, 0.2108], ["N", 0.8333, 1.0, 0.2108], ["N", 0.6667, 0.1667, 0.2108], ["N", 0.8333, 0.5, 0.2108], ["N", 0.0, 0.8333, 0.2108], ["N", 1.0, 0.3333, 0.2108], ["H", 0.3333, 1.0, 0.2302], ["H", 0.1667, 0.1667, 0.2302], ["H", 0.3333, 0.5, 0.2302], ["H", 0.5, 0.8333, 0.2302], ["H", 0.6667, 0.6667, 0.2302], ["H", 0.6667, 0.1667, 0.2302], ["H", 0.8333, 0.5, 0.2302], ["H", 0.0, 0.8333, 0.2302], ["H", 1.0, 0.3333, 0.2302], ["Zn", 0.3392, 0.3616, 0.5867], ["O", 0.121, 0.2709, 0.6732], ["Zn", 0.6613, 0.6609, 0.9514], ["Zn", 0.8558, 0.7228, 0.745], ["Zn", 0.9355, 0.783, 0.6959], ["O", 0.1083, 0.1, 0.7831], ["O", 0.4419, 0.7792, 0.7576], ["O", 0.6464, 0.562, 0.9201], ["O", 0.7555, 0.5729, 0.8359], ["O", 0.6443, 0.2361, 0.7777], ["Zn", 0.7961, 0.7189, 0.9023], ["O", 0.0187, 0.7525, 0.6228], ["Ba", 0.367, 0.6861, 0.8271], ["O", 0.9751, 0.7496, 0.9103], ["Zn", 0.1703, 0.4961, 0.9462], ["Zn", 0.4841, 0.8158, 0.9492], ["Zn", 0.5751, 0.3541, 0.6397], ["Ba", 0.1012, 0.743, 0.8666], ["O", 0.5054, 0.5311, 0.5712], ["Ba", 0.0015, 0.7952, 0.8003], ["O", 0.1283, 0.0897, 0.6329], ["O", 0.818, 0.6641, 0.5726], ["O", 0.659, 0.3189, 0.9648], ["O", 0.5362, 0.9858, 0.8103], ["Zn", 0.7227, 0.8902, 0.798], ["Ba", 0.7874, 0.1068, 0.947], ["O", 0.4414, 0.351, 0.6652], ["Ba", 0.8278, 0.4727, 0.9315], ["O", 0.8108, 0.8195, 0.7726], ["Zn", 0.9721, 0.5406, 0.7037], ["Zn", 0.2765, 0.3166, 0.8494], ["O", 0.6665, 0.5306, 0.6236], ["Ba", 0.2248, 0.9748, 0.6021], ["Ba", 0.8535, 0.8308, 0.6112], ["O", 0.6906, 0.7605, 0.8797], ["O", 0.874, 0.5858, 0.766], ["Ba", 0.4245, 0.7852, 0.7082], ["O", 0.4242, 0.1141, 0.9136], ["Zn", 0.3928, 0.3721, 0.6981], ["O", 0.9697, 0.8753, 0.8448], ["Ba", 0.117, 0.3432, 0.7217], ["O", 0.6821, 0.3545, 0.5732], ["Zn", 0.2668, 0.2674, 0.6464], ["O", 0.3406, 0.2004, 0.5734], ["Ba", 0.646, 0.1322, 0.5989], ["O", 0.4946, 0.4974, 0.9654], ["O", 0.3385, 0.9528, 0.8637], ["Zn", 0.0582, 0.2359, 0.7955], ["O", 0.5212, 0.2292, 0.8467], ["O", 0.7753, 0.253, 0.9101], ["O", 0.0066, 0.4693, 0.964], ["Ba", 0.4237, 0.5513, 0.8957], ["O", 0.826, 0.0825, 0.7886], ["Ba", 0.9522, 0.2662, 0.8794], ["O", 0.8796, 0.6005, 0.6804], ["O", 0.6342, 0.7465, 0.8208], ["Zn", 0.6506, 0.4995, 0.5873], ["O", 0.3017, 0.4149, 0.62], ["Zn", 0.9675, 0.6233, 0.6486], ["Zn", 0.9959, 0.4559, 0.8108], ["Ba", 0.1324, 0.6493, 0.7575], ["Zn", 0.7135, 0.9348, 0.8924], ["O", 0.032, 0.1616, 0.9744], ["Zn", 0.5782, 0.542, 0.8186], ["O", 0.004, 0.4765, 0.6387], ["Zn", 0.5916, 0.1197, 0.9021], ["Zn", 0.7222, 0.1672, 0.8042], ["O", 0.5515, 0.4445, 0.7871], ["Ba", 0.5242, 0.588, 0.7504], ["O", 0.4126, 0.4868, 0.8396], ["O", 0.6015, 0.2057, 0.6408], ["O", 0.8449, 0.6859, 0.9645], ["O", 0.8874, 0.8956, 0.6748], ["Ba", 0.9627, 0.5496, 0.5917], ["O", 0.3347, 0.1737, 0.9643], ["Ba", 0.7364, 0.1491, 0.7402], ["Zn", 0.6678, 0.9347, 0.6563], ["Zn", 0.428, 0.8612, 0.8849], ["O", 0.1646, 0.6043, 0.708], ["O", 0.7382, 0.7295, 0.7178], ["O", 0.1986, 0.4063, 0.5697], ["Zn", 0.7029, 0.3843, 0.8402], ["O", 0.3433, 0.3131, 0.7309], ["Zn", 0.5225, 0.0499, 0.8443], ["Ba", 0.8155, 0.2656, 0.6665], ["O", 0.418, 0.5632, 0.6992], ["Ba", 0.2043, 0.0542, 0.7384], ["O", 0.3066, 0.6771, 0.8736], ["O", 0.8939, 0.0561, 0.9071], ["Ba", 0.4167, 0.676, 0.5972], ["O", 0.036, 0.7984, 0.7264], ["O", 0.543, 0.8826, 0.9152], ["O", 0.0052, 0.9995, 0.575], ["Ba", 0.6366, 0.6308, 0.669], ["O", 0.1834, 0.8742, 0.9628], ["O", 0.672, 0.9831, 0.6926], ["Zn", 0.9966, 0.079, 0.6596], ["O", 0.1514, 0.7663, 0.5705], ["O", 0.8799, 0.3512, 0.7147], ["Ba", 0.2366, 0.528, 0.6589], ["Ba", 0.1497, 0.1542, 0.9257], ["O", 0.53, 0.7685, 0.6412], ["O", 0.505, 0.9914, 0.9645], ["Ba", 0.4017, 0.183, 0.7992], ["Zn", 0.8054, 0.9298, 0.7068], ["O", 0.0746, 0.4035, 0.7827], ["Zn", 0.7131, 0.4303, 0.777], ["O", 0.9347, 0.0761, 0.7301], ["O", 0.483, 0.9264, 0.5717], ["O", 0.1676, 0.3913, 0.9186], ["Zn", 0.3689, 0.0291, 0.9479], ["O", 0.6618, 0.8281, 0.9641], ["Zn", 0.3725, 0.1329, 0.8772], ["O", 0.3241, 0.6552, 0.9628], ["O", 0.6255, 0.0248, 0.8717], ["O", 0.2444, 0.2027, 0.8776], ["Zn", 0.0353, 0.0564, 0.8421], ["Zn", 0.0165, 0.7873, 0.9452], ["Zn", 0.929, 0.015, 0.7642], ["Zn", 0.764, 0.7499, 0.8474], ["O", 0.277, 0.9357, 0.7734], ["O", 0.0875, 0.2333, 0.8339], ["O", 0.8288, 0.0703, 0.6382], ["Zn", 0.4305, 0.9095, 0.7792], ["Ba", 0.031, 0.2195, 0.6032], ["O", 0.8298, 0.3215, 0.8285], ["Zn", 0.5061, 0.3403, 0.9546], ["O", 0.8554, 0.2031, 0.5715], ["O", 0.106, 0.6458, 0.8187]]}, "structure_after_r2scan": {"lattice_angstrom": [[9.567, 5.524, 0.0], [-9.567, 5.524, 0.0], [0.0, 0.0, 52.331]], "sites_fractional": [["Ga", 0.9996, 0.4971, 0.5275], ["Ga", 0.1671, 0.8299, 0.5388], ["Ga", 0.0042, 0.002, 0.5409], ["Ga", 0.1691, 0.3399, 0.5376], ["Ga", 0.3324, 0.6634, 0.529], ["Ga", 0.3345, 0.1721, 0.5392], ["Ga", 0.5033, 0.5032, 0.5371], ["Ga", 0.6698, 0.8362, 0.5302], ["Ga", 0.4969, 0.9909, 0.5394], ["Ga", 0.6656, 0.332, 0.5386], ["Ga", 0.8377, 0.6723, 0.5386], ["Ga", 0.8348, 0.1723, 0.5382], ["N", 0.1677, 0.6662, 0.522], ["N", 0.3341, 0.0008, 0.5263], ["N", 0.1665, 0.1701, 0.5255], ["N", 0.3384, 0.5006, 0.5227], ["N", 0.4999, 0.831, 0.5224], ["N", 0.5022, 0.3365, 0.5247], ["N", 0.6702, 0.6687, 0.5239], ["N", 0.8368, 0.0044, 0.5251], ["N", 0.6624, 0.163, 0.5254], ["N", 0.8333, 0.5017, 0.5242], ["N", 0.0033, 0.8358, 0.5252], ["N", 0.0023, 0.3322, 0.5225], ["Ga", 0.167, 0.6691, 0.4847], ["Ga", 0.3338, 0.0012, 0.4884], ["Ga", 0.1668, 0.1662, 0.4882], ["Ga", 0.3339, 0.4975, 0.4858], ["Ga", 0.5008, 0.8355, 0.4851], ["Ga", 0.4995, 0.3325, 0.4876], ["Ga", 0.667, 0.6651, 0.4864], ["Ga", 0.8372, 0.0032, 0.487], ["Ga", 0.6656, 0.1662, 0.488], ["Ga", 0.8298, 0.5, 0.4864], ["Ga", 0.0006, 0.8345, 0.4881], ["Ga", 0.0005, 0.3304, 0.4857], ["N", 0.0, 0.5, 0.4743], ["N", 0.1667, 0.8333, 0.4743], ["N", 0.0, 0.0, 0.4743], ["N", 0.1667, 0.3333, 0.4743], ["N", 0.3333, 0.6667, 0.4743], ["N", 0.3333, 0.1667, 0.4743], ["N", 0.5, 0.5, 0.4743], ["N", 0.6667, 0.8333, 0.4743], ["N", 0.5, 0.0, 0.4743], ["N", 0.6667, 0.3333, 0.4743], ["N", 0.8333, 0.6667, 0.4743], ["N", 0.8333, 0.1667, 0.4743], ["Ga", 0.0, 0.5, 0.4369], ["Ga", 0.1667, 0.8333, 0.4369], ["Ga", 0.0, 0.0, 0.4369], ["Ga", 0.1667, 0.3333, 0.4369], ["Ga", 0.3333, 0.6667, 0.4369], ["Ga", 0.3333, 0.1667, 0.4369], ["Ga", 0.5, 0.5, 0.4369], ["Ga", 0.6667, 0.8333, 0.4369], ["Ga", 0.5, 0.0, 0.4369], ["Ga", 0.6667, 0.3333, 0.4369], ["Ga", 0.8333, 0.6667, 0.4369], ["Ga", 0.8333, 0.1667, 0.4369], ["N", 0.1667, 0.6667, 0.4247], ["N", 0.3333, 1.0, 0.4247], ["N", 0.1667, 0.1667, 0.4247], ["N", 0.3333, 0.5, 0.4247], ["N", 0.5, 0.8333, 0.4247], ["N", 0.5, 0.3333, 0.4247], ["N", 0.6667, 0.6667, 0.4247], ["N", 0.8333, 1.0, 0.4247], ["N", 0.6667, 0.1667, 0.4247], ["N", 0.8333, 0.5, 0.4247], ["N", 0.0, 0.8333, 0.4247], ["N", 1.0, 0.3333, 0.4247], ["Ga", 0.1667, 0.6667, 0.3873], ["Ga", 0.3333, 1.0, 0.3873], ["Ga", 0.1667, 0.1667, 0.3873], ["Ga", 0.3333, 0.5, 0.3873], ["Ga", 0.5, 0.8333, 0.3873], ["Ga", 0.5, 0.3333, 0.3873], ["Ga", 0.6667, 0.6667, 0.3873], ["Ga", 0.8333, 1.0, 0.3873], ["Ga", 0.6667, 0.1667, 0.3873], ["Ga", 0.8333, 0.5, 0.3873], ["Ga", 0.0, 0.8333, 0.3873], ["Ga", 1.0, 0.3333, 0.3873], ["N", 0.0, 0.5, 0.375], ["N", 0.1667, 0.8333, 0.375], ["N", 0.0, 0.0, 0.375], ["N", 0.1667, 0.3333, 0.375], ["N", 0.3333, 0.6667, 0.375], ["N", 0.3333, 0.1667, 0.375], ["N", 0.5, 0.5, 0.375], ["N", 0.6667, 0.8333, 0.375], ["N", 0.5, 0.0, 0.375], ["N", 0.6667, 0.3333, 0.375], ["N", 0.8333, 0.6667, 0.375], ["N", 0.8333, 0.1667, 0.375], ["Ga", 0.0, 0.5, 0.3376], ["Ga", 0.1667, 0.8333, 0.3376], ["Ga", 0.0, 0.0, 0.3376], ["Ga", 0.1667, 0.3333, 0.3376], ["Ga", 0.3333, 0.6667, 0.3376], ["Ga", 0.3333, 0.1667, 0.3376], ["Ga", 0.5, 0.5, 0.3376], ["Ga", 0.6667, 0.8333, 0.3376], ["Ga", 0.5, 0.0, 0.3376], ["Ga", 0.6667, 0.3333, 0.3376], ["Ga", 0.8333, 0.6667, 0.3376], ["Ga", 0.8333, 0.1667, 0.3376], ["N", 0.1667, 0.6667, 0.3254], ["N", 0.3333, 1.0, 0.3254], ["N", 0.1667, 0.1667, 0.3254], ["N", 0.3333, 0.5, 0.3254], ["N", 0.5, 0.8333, 0.3254], ["N", 0.5, 0.3333, 0.3254], ["N", 0.6667, 0.6667, 0.3254], ["N", 0.8333, 1.0, 0.3254], ["N", 0.6667, 0.1667, 0.3254], ["N", 0.8333, 0.5, 0.3254], ["N", 0.0, 0.8333, 0.3254], ["N", 1.0, 0.3333, 0.3254], ["H", 0.3333, 1.0, 0.3059], ["H", 0.1667, 0.1667, 0.3059], ["H", 0.3333, 0.5, 0.3059], ["H", 0.5, 0.8333, 0.3059], ["H", 0.6667, 0.6667, 0.3059], ["H", 0.6667, 0.1667, 0.3059], ["H", 0.8333, 0.5, 0.3059], ["H", 0.0, 0.8333, 0.3059], ["H", 1.0, 0.3333, 0.3059], ["Ga", 0.0029, 0.5002, 0.9984], ["Ga", 0.1696, 0.8424, 0.9978], ["Ga", 0.0052, 0.0183, 0.9998], ["Ga", 0.1501, 0.3111, 0.9997], ["Ga", 0.3276, 0.6628, 0.9985], ["Ga", 0.339, 0.1712, 0.9987], ["Ga", 0.4932, 0.4978, 0.001], ["Ga", 0.6621, 0.8283, 0.9992], ["Ga", 0.4997, 0.9979, 0.999], ["Ga", 0.6672, 0.3361, 0.9991], ["Ga", 0.8356, 0.6708, 0.9996], ["Ga", 0.8357, 0.1672, 0.0073], ["N", 0.165, 0.6719, 0.0109], ["N", 0.3371, 0.0034, 0.0115], ["N", 0.1762, 0.1665, 0.0141], ["N", 0.3193, 0.491, 0.0111], ["N", 0.4968, 0.8294, 0.0117], ["N", 0.502, 0.3349, 0.0127], ["N", 0.6656, 0.6658, 0.0123], ["N", 0.8284, 0.9952, 0.0128], ["N", 0.6666, 0.1667, 0.012], ["N", 0.8371, 0.5027, 0.0113], ["N", 0.002, 0.8436, 0.0106], ["N", 0.0006, 0.3349, 0.0136], ["Ga", 0.1667, 0.6681, 0.0486], ["Ga", 0.3332, 0.0006, 0.0488], ["Ga", 0.1689, 0.167, 0.0503], ["Ga", 0.3309, 0.4988, 0.0489], ["Ga", 0.4993, 0.8326, 0.049], ["Ga", 0.4996, 0.333, 0.0494], ["Ga", 0.6668, 0.6665, 0.0494], ["Ga", 0.8325, 0.9968, 0.0504], ["Ga", 0.6643, 0.1667, 0.0499], ["Ga", 0.834, 0.5004, 0.0488], ["Ga", 0.001, 0.835, 0.0486], ["Ga", 0.0026, 0.3362, 0.0506], ["N", 0.0, 0.5, 0.0619], ["N", 0.1667, 0.8333, 0.0619], ["N", 0.0, 0.0, 0.0619], ["N", 0.1667, 0.3333, 0.0619], ["N", 0.3333, 0.6667, 0.0619], ["N", 0.3333, 0.1667, 0.0619], ["N", 0.5, 0.5, 0.0619], ["N", 0.6667, 0.8333, 0.0619], ["N", 0.5, 0.0, 0.0619], ["N", 0.6667, 0.3333, 0.0619], ["N", 0.8333, 0.6667, 0.0619], ["N", 0.8333, 0.1667, 0.0619], ["Ga", 0.0, 0.5, 0.0993], ["Ga", 0.1667, 0.8333, 0.0993], ["Ga", 0.0, 0.0, 0.0993], ["Ga", 0.1667, 0.3333, 0.0993], ["Ga", 0.3333, 0.6667, 0.0993], ["Ga", 0.3333, 0.1667, 0.0993], ["Ga", 0.5, 0.5, 0.0993], ["Ga", 0.6667, 0.8333, 0.0993], ["Ga", 0.5, 0.0, 0.0993], ["Ga", 0.6667, 0.3333, 0.0993], ["Ga", 0.8333, 0.6667, 0.0993], ["Ga", 0.8333, 0.1667, 0.0993], ["N", 0.1667, 0.6667, 0.1115], ["N", 0.3333, 1.0, 0.1115], ["N", 0.1667, 0.1667, 0.1115], ["N", 0.3333, 0.5, 0.1115], ["N", 0.5, 0.8333, 0.1115], ["N", 0.5, 0.3333, 0.1115], ["N", 0.6667, 0.6667, 0.1115], ["N", 0.8333, 1.0, 0.1115], ["N", 0.6667, 0.1667, 0.1115], ["N", 0.8333, 0.5, 0.1115], ["N", 0.0, 0.8333, 0.1115], ["N", 1.0, 0.3333, 0.1115], ["Ga", 0.1667, 0.6667, 0.1489], ["Ga", 0.3333, 1.0, 0.1489], ["Ga", 0.1667, 0.1667, 0.1489], ["Ga", 0.3333, 0.5, 0.1489], ["Ga", 0.5, 0.8333, 0.1489], ["Ga", 0.5, 0.3333, 0.1489], ["Ga", 0.6667, 0.6667, 0.1489], ["Ga", 0.8333, 1.0, 0.1489], ["Ga", 0.6667, 0.1667, 0.1489], ["Ga", 0.8333, 0.5, 0.1489], ["Ga", 0.0, 0.8333, 0.1489], ["Ga", 1.0, 0.3333, 0.1489], ["N", 0.0, 0.5, 0.1611], ["N", 0.1667, 0.8333, 0.1611], ["N", 0.0, 0.0, 0.1611], ["N", 0.1667, 0.3333, 0.1611], ["N", 0.3333, 0.6667, 0.1611], ["N", 0.3333, 0.1667, 0.1611], ["N", 0.5, 0.5, 0.1611], ["N", 0.6667, 0.8333, 0.1611], ["N", 0.5, 0.0, 0.1611], ["N", 0.6667, 0.3333, 0.1611], ["N", 0.8333, 0.6667, 0.1611], ["N", 0.8333, 0.1667, 0.1611], ["Ga", 0.0, 0.5, 0.1985], ["Ga", 0.1667, 0.8333, 0.1985], ["Ga", 0.0, 0.0, 0.1985], ["Ga", 0.1667, 0.3333, 0.1985], ["Ga", 0.3333, 0.6667, 0.1985], ["Ga", 0.3333, 0.1667, 0.1985], ["Ga", 0.5, 0.5, 0.1985], ["Ga", 0.6667, 0.8333, 0.1985], ["Ga", 0.5, 0.0, 0.1985], ["Ga", 0.6667, 0.3333, 0.1985], ["Ga", 0.8333, 0.6667, 0.1985], ["Ga", 0.8333, 0.1667, 0.1985], ["N", 0.1667, 0.6667, 0.2108], ["N", 0.3333, 1.0, 0.2108], ["N", 0.1667, 0.1667, 0.2108], ["N", 0.3333, 0.5, 0.2108], ["N", 0.5, 0.8333, 0.2108], ["N", 0.5, 0.3333, 0.2108], ["N", 0.6667, 0.6667, 0.2108], ["N", 0.8333, 1.0, 0.2108], ["N", 0.6667, 0.1667, 0.2108], ["N", 0.8333, 0.5, 0.2108], ["N", 0.0, 0.8333, 0.2108], ["N", 1.0, 0.3333, 0.2108], ["H", 0.3333, 1.0, 0.2302], ["H", 0.1667, 0.1667, 0.2302], ["H", 0.3333, 0.5, 0.2302], ["H", 0.5, 0.8333, 0.2302], ["H", 0.6667, 0.6667, 0.2302], ["H", 0.6667, 0.1667, 0.2302], ["H", 0.8333, 0.5, 0.2302], ["H", 0.0, 0.8333, 0.2302], ["H", 1.0, 0.3333, 0.2302], ["Zn", 0.3371, 0.3557, 0.5873], ["O", 0.0987, 0.2541, 0.6716], ["Zn", 0.6571, 0.6569, 0.9518], ["Zn", 0.8332, 0.6908, 0.7451], ["Zn", 0.8986, 0.745, 0.6939], ["O", 0.086, 0.0742, 0.7811], ["O", 0.4025, 0.7334, 0.7591], ["O", 0.627, 0.5263, 0.9229], ["O", 0.724, 0.543, 0.8398], ["O", 0.6158, 0.2108, 0.7757], ["Zn", 0.7748, 0.6872, 0.9038], ["O", 0.0241, 0.7344, 0.6228], ["Ba", 0.3445, 0.662, 0.8261], ["O", 0.9576, 0.7276, 0.911], ["Zn", 0.1811, 0.4939, 0.9474], ["Zn", 0.4822, 0.8187, 0.9488], ["Zn", 0.5689, 0.3361, 0.6405], ["Ba", 0.0776, 0.708, 0.8671], ["O", 0.505, 0.527, 0.5721], ["Ba", 0.9859, 0.785, 0.8011], ["O", 0.1139, 0.0736, 0.633], ["O", 0.8203, 0.6594, 0.5729], ["O", 0.6554, 0.3244, 0.9647], ["O", 0.5081, 0.952, 0.8087], ["Zn", 0.7005, 0.8634, 0.7982], ["Ba", 0.7939, 0.0974, 0.9432], ["O", 0.4294, 0.3311, 0.665], ["Ba", 0.8324, 0.4595, 0.9322], ["O", 0.7886, 0.7952, 0.772], ["Zn", 0.9655, 0.5422, 0.7041], ["Zn", 0.2379, 0.2933, 0.8458], ["O", 0.6723, 0.5155, 0.6249], ["Ba", 0.2312, 0.9721, 0.6042], ["Ba", 0.8643, 0.8258, 0.6126], ["O", 0.6717, 0.7358, 0.8821], ["O", 0.8536, 0.5659, 0.7692], ["Ba", 0.4112, 0.7614, 0.7087], ["O", 0.406, 0.1027, 0.9116], ["Zn", 0.3849, 0.3408, 0.6991], ["O", 0.9522, 0.845, 0.8476], ["Ba", 0.112, 0.3257, 0.7201], ["O", 0.6791, 0.3507, 0.573], ["Zn", 0.2521, 0.2535, 0.6469], ["O", 0.3367, 0.1933, 0.5739], ["Ba", 0.6517, 0.1363, 0.5995], ["O", 0.4897, 0.5038, 0.9666], ["O", 0.3166, 0.9212, 0.8635], ["Zn", 0.0226, 0.1949, 0.7974], ["O", 0.4825, 0.1937, 0.8439], ["O", 0.7575, 0.239, 0.9088], ["O", 0.0132, 0.4663, 0.9645], ["Ba", 0.4106, 0.5236, 0.893], ["O", 0.799, 0.0546, 0.7879], ["Ba", 0.889, 0.23, 0.8704], ["O", 0.8481, 0.5634, 0.6781], ["O", 0.618, 0.7262, 0.8226], ["Zn", 0.6517, 0.4962, 0.5882], ["O", 0.2962, 0.4048, 0.6206], ["Zn", 0.9304, 0.5866, 0.6457], ["Zn", 0.965, 0.4307, 0.8105], ["Ba", 0.1016, 0.6045, 0.7573], ["Zn", 0.6965, 0.9163, 0.8904], ["O", 0.0268, 0.1575, 0.9741], ["Zn", 0.5568, 0.5212, 0.8201], ["O", 0.9751, 0.4424, 0.6351], ["Zn", 0.5723, 0.0975, 0.9022], ["Zn", 0.688, 0.1357, 0.8018], ["O", 0.5299, 0.4251, 0.7884], ["Ba", 0.5061, 0.563, 0.7503], ["O", 0.3902, 0.4629, 0.8417], ["O", 0.5831, 0.1795, 0.6423], ["O", 0.8415, 0.6847, 0.9645], ["O", 0.8699, 0.874, 0.6739], ["Ba", 0.9689, 0.5423, 0.5894], ["O", 0.3434, 0.1858, 0.9631], ["Ba", 0.7275, 0.1405, 0.739], ["Zn", 0.6472, 0.9199, 0.6561], ["Zn", 0.4119, 0.8393, 0.8844], ["O", 0.1584, 0.5883, 0.7043], ["O", 0.7227, 0.7087, 0.7171], ["O", 0.1977, 0.4048, 0.5702], ["Zn", 0.6622, 0.3526, 0.8392], ["O", 0.3269, 0.2665, 0.731], ["Zn", 0.4922, 0.0185, 0.8422], ["Ba", 0.8059, 0.2518, 0.6679], ["O", 0.3963, 0.5266, 0.7016], ["Ba", 0.1621, 0.008, 0.7352], ["O", 0.2955, 0.6545, 0.8735], ["O", 0.885, 0.0454, 0.9014], ["Ba", 0.4105, 0.6714, 0.598], ["O", 0.9996, 0.733, 0.7234], ["O", 0.5367, 0.8906, 0.9146], ["O", 0.998, 0.9974, 0.5751], ["Ba", 0.6054, 0.6072, 0.668], ["O", 0.1795, 0.8815, 0.9626], ["O", 0.6581, 0.9681, 0.6928], ["Zn", 0.9768, 0.0606, 0.6592], ["O", 0.165, 0.774, 0.571], ["O", 0.8841, 0.352, 0.7172], ["Ba", 0.2123, 0.5158, 0.6585], ["Ba", 0.1466, 0.1462, 0.9248], ["O", 0.4977, 0.7483, 0.6439], ["O", 0.5042, 0.9941, 0.9639], ["Ba", 0.3651, 0.1602, 0.7945], ["Zn", 0.7893, 0.9104, 0.706], ["O", 0.046, 0.3691, 0.7847], ["Zn", 0.6895, 0.4059, 0.7779], ["O", 0.9231, 0.0545, 0.7289], ["O", 0.4974, 0.9274, 0.5716], ["O", 0.1859, 0.3847, 0.9216], ["Zn", 0.3712, 0.037, 0.9475], ["O", 0.6616, 0.8291, 0.9634], ["Zn", 0.3512, 0.1053, 0.875], ["O", 0.324, 0.6617, 0.9633], ["O", 0.6117, 0.0105, 0.8694], ["O", 0.21, 0.1616, 0.8739], ["Zn", 0.0386, 0.0302, 0.856], ["Zn", 0.0132, 0.782, 0.945], ["Zn", 0.9043, 0.991, 0.7631], ["Zn", 0.7489, 0.7303, 0.8491], ["O", 0.2432, 0.902, 0.7715], ["O", 0.0495, 0.1847, 0.8353], ["O", 0.8106, 0.0503, 0.6376], ["Zn", 0.3966, 0.8765, 0.7779], ["Ba", 0.0248, 0.2165, 0.6042], ["O", 0.7913, 0.292, 0.8265], ["Zn", 0.5137, 0.3604, 0.9508], ["O", 0.8624, 0.2177, 0.571], ["O", 0.0803, 0.6182, 0.8198]]}, "definitions": "The barrier for holes is the channel's valence edge less the insulator's, and that for electrons is the insulator's conduction edge less the channel's. By our own rule, the glass's valence edge passes over one filled level for every 20 anions, which in oxides usually puts it 0.2 to 0.7 eV under the highest, and with nitrogen can put it further. Its conduction edge passes over up to as many empty levels that are spread over fewer than ten atoms.", "run_times": ["r²SCAN and HSE06 on the channel's crystal (4 atoms): 11 s on 16 vCPUs (Intel Xeon).", "melt, quench and vibrations of the glass with PET-MAD, 6 runs (114 atoms): 1,185 to 1,468 s each on 4 vCPUs (AMD EPYC, Intel Xeon).", "r²SCAN relaxation of the glass in the DFT code, 6 runs (114 atoms): 325 to 1,140 s each on 16 vCPUs (Intel Xeon).", "levels of the glass in the DFT code, once with HSE06 and twice with dielectric-dependent PBE0, 6 runs (114 atoms): 638 to 1,813 s each on 16 vCPUs (Intel Xeon).", "melt and quench of the insulator on the channel with PET-MAD, 10 runs (297 atoms): 669 to 1,508 s each on 16 vCPUs (AMD EPYC, Intel Xeon).", "r²SCAN relaxation of the stack in the DFT code, 10 runs (387 atoms): 534 to 1,315 s each on 16 vCPUs (Intel Xeon)."]}